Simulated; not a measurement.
{"formula": "ScMnRh2", "space_group": "P4/mmm", "property": "magnetic moments under pressure", "method": {"name": "r²SCAN, from cells of slightly less and more volume with the shape and atoms relaxed, at 0 K", "program": "dft", "known_error": "In our tests of r²SCAN on three strongly magnetic metals, the net moment's fall with pressure was within 12% of the measured one in two of them, but three times too small in YFe₂, and in 29 crystals whose d ln m/d ln V was 1 or more, another meta-GGA found no magnetic order in half, and typically differed by a factor of two in the rest."}, "notes": ["The remaining notes are on the crystal's structure and ground state.", "r²SCAN can give a metal moments that are too large, or that the real one lacks, and can choose the wrong order."], "structure": {"cell": {"a": 4.384, "c": 3.158}, "sites": [["Sc", "1a", 0, 0, 0], ["Mn", "1c", 0.5, 0.5, 0], ["Rh", "2e", 0, 0.5, 0.5]], "relaxed_in": "r²SCAN", "starting_structure": "a calculated one from the Open Quantum Materials Database"}, "values": {"log_moment_slope_with_log_volume": 0.41, "hydrostatic_bulk_modulus_GPa": 159}, "ground_state": {"method": "r²SCAN", "program": "dft", "energy_above_hull_meV_per_atom": 0, "magnetic_order": "ferromagnetic"}, "notes_on_the_results": {"notes": ["With 2% less and more volume (steps of 0.02 in ln V), and the shape and atoms relaxed, in the same magnetic order, the pressure changes by +3.34 and −3.03 GPa, which is a bulk modulus of 159 GPa. Each 1% of volume changes a by 0.32% and c by 0.35%.", "The integral of the spin density's size, which is 1.33 μB per atom, changes by −0.83% when squeezed and by +0.82% when stretched, so d ln m/d ln V is 0.41. The net moment changes by −0.027 and +0.030 μB per formula unit."]}, "run_times": {"this_property": ["r²SCAN relaxation in a fixed cell, 5 runs (4 atoms, 3,388 k-points, spin-polarised, 1 step): 12 to 15 s each on 16 vCPUs (AMD EPYC), summing to 67 s."]}}